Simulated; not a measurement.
{"formula": "BaMgBiF", "space_group": "P4/nmm", "property": "self-trapping of a carrier as a small polaron", "of": {"carrier": "hole"}, "method": {"name": "r²SCAN+rVV10 supercell at one k-point, searched from several distortions in PBEsol, with the carrier's self-interaction avoided by taking its energy from an orbital of the distorted, neutral cell and its forces from a run with a twentieth of it", "program": "VASP 6.6.1, with our DFT code for the permittivities", "known_error": "In 34 cases in oxides and halides, of which only three were free holes, it agreed with measurement on whether a carrier traps itself."}, "notes": ["A starting distortion around a single atom was calculated for Bi and F, and for no other element.", "The values leave out spin–orbit coupling.", "The remaining notes are on the crystal's structure and ground state.", "Without spin–orbit coupling, the gap in r²SCAN+rVV10 of a compound of Pb, Bi or Po can be far wider than the real one, as it is in PbTe and Bi₂Te₃.", "With spin–orbit coupling a gap in r²SCAN+rVV10 is usually too narrow, so it needn't be nearer the real one than the gap without."], "structure": {"origin_choice": 2, "cell": {"a": 4.656, "c": 9.748}, "sites": [["Ba", "2c", 0.25, 0.25, 0.3655], ["Mg", "2a", 0.75, 0.25, 0], ["Bi", "2c", 0.25, 0.25, 0.8156], ["F", "2b", 0.75, 0.25, 0.5]], "relaxed_in": "r²SCAN+rVV10", "starting_structure": "a calculated one, made by putting other elements into a structure from the Materials Project or the Crystallography Open Database and relaxing it with the learned potential PET-OMat"}, "values": {"trapping_energy_eV": 0.0}, "ground_state": {"method": "r²SCAN+rVV10", "program": "our DFT code", "energy_above_hull_meV_per_atom": 0, "magnetic_order": "none"}, "notes_on_the_results": {"notes": ["The supercell has 48 atoms, and its images lie 10.4 Å apart. In that cell, at one mean-value k-point, away from Γ, VASP relaxed three starting distortions with PBEsol, in which none bound the hole, and then the likeliest of them with r²SCAN+rVV10. In r²SCAN+rVV10, at that k-point, the undistorted cell's highest filled orbital is 89% on Bi and 6% on Ba, counting only what lies within spheres about the atoms.", "No self-trapped hole was found. From the likeliest starting structure it spread too far to count as localised in both functionals, even when the forces that it exerts on the atoms were artificially increased. So the trapping energy is given as 0. A large polaron, wider than the cell, isn't ruled out."]}, "run_times": {"this_property": ["Our DFT code, r²SCAN single point, 2 runs (8 atoms): 9 s (75 k-points) and 16 s (192 k-points) on 4 vCPUs (AMD EPYC).", "Our DFT code, r²SCAN single point with band energies, 2 runs (8 atoms, 75 k-points): 7 s (bands at 3 k-points) and 25 s (bands at 58 k-points) on 4 vCPUs (AMD EPYC).", "Our DFT code, r²SCAN DFPT Γ-point phonons, permittivity and Born charges with their ground state (8 atoms, 100 k-points, 500-point k-mesh for the density and further k-points of its own for the field's response): 59 s on 16 vCPUs (AMD EPYC)."]}}